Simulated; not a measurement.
{"formula": "SrNiO3", "space_group": "P6_3/mmc", "property": "a calculation that gave no result", "of": {"calculation": "band gap's change with temperature"}, "method": {"name": "the non-adiabatic theory of Allen, Heine and Cardona, with r²SCAN's electrons and harmonic phonons from displaced atoms in a supercell", "program": "VASP 6.6.1, and our DFT code for the ground state and the response to a field"}, "notes": ["The remaining notes are on the crystal's structure and ground state.", "In a compound of low-spin Fe, Co or Ni without moments, the gap in r²SCAN+U can be too wide as well as too narrow."], "caution": "The crystal's structure or ground state is in some doubt; see the notes after the results.", "structure": {"cell": {"a": 5.379, "c": 4.734}, "sites": [["Sr", "2c", "1/3", "2/3", 0.25], ["Ni", "2a", 0, 0, 0], ["O", "6h", 0.8459, 0.6918, 0.25]], "relaxed_in": "r²SCAN+U (U = 2.4 eV on Ni)", "starting_structure": "a calculated one from the Materials Cloud three-dimensional crystals database, as copied in the data set Massive Atomic Diversity"}, "ground_state": {"method": "r²SCAN+U", "program": "our DFT code", "energy_above_hull_meV_per_atom": 17, "magnetic_order": "none"}, "notes_on_the_results": {"notes": ["In r²SCAN it has an imaginary phonon, of 9i meV, away from Γ, so there are no harmonic vibrations to average over.", "The vibrations are calculated without Hubbard's correction, in the cell that was relaxed with it, so this may come from the calculation and not from the crystal.", "The remaining notes are on the crystal's structure and ground state.", "The crystal lies 17 meV per atom above another structure of this formula, one from our own calculations in space group Pnma."]}, "run_times": {"this_calculation": ["Our DFT code, r²SCAN single point (10 atoms, 150 k-points): 3 s on 4 vCPUs (AMD EPYC).", "Our DFT code, r²SCAN DFPT permittivity and Born charges with their ground state (10 atoms, 150 k-points, 6×6×6 k-mesh for the field's response in a reduced basis): 3.3 min on 4 vCPUs (Intel Xeon).", "The learned potential PET-OMAD, relaxation, and quasi-harmonic phonons in supercells (10-atom unit cell): 69 s on 4 vCPUs (Intel Xeon).", "The learned potential PET-MAD, relaxation, and quasi-harmonic phonons in supercells (10-atom unit cell): 1.9 min on 4 vCPUs (Intel Xeon)."]}}